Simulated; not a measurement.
{"formula": "La3MgC4", "space_group": "C2/m", "property": "Bader charges", "method": {"name": "r²SCAN, with Bader's analysis of the density", "program": "our DFT code", "known_error": "In our tests on over 100 crystals, our DFT code's and VASP's mean charges of an element differed by 0.01 e in the median, and by about 0.3 e at most, in perchlorates, where our DFT code's match a calculation with all the electrons."}, "notes": ["Sites are numbered by element in the order of the structure's list, and are given only where an element's atoms differ by 0.05 e or more.", "A Bader charge is not an oxidation state: in a salt it's usually smaller, and in an alloy it also counts how the atoms share the space.", "Our own script averages the atoms' charges, and gives any maximum of the density on a bond between two like atoms of a non-metal or metalloid to those atoms.", "Electrons between the atoms, as in an electride, count as an atom's unless the density has a maximum there."], "values": {"mean_charges_e": {"La": 1.32, "Mg": 0.91, "C": -1.22}, "charges_of_unlike_sites_e": {"La1": 1.11, "La2": 1.43}, "mean_basin_volumes_Å3": {"La": 23.0, "Mg": 11.5, "C": 15.7}}, "structure": {"cell": {"a": 6.367, "b": 14.329, "c": 4.019, "beta": 128.72}, "sites": [["La", "2a", 0, 0, 0], ["La", "4h", 0, 0.3176, 0.5], ["Mg", "2b", 0, 0.5, 0], ["C", "8j", 0.1363, 0.1306, 0.6562]], "relaxed_in": "r²SCAN", "starting_structure": "a calculated one from the Alexandria database"}, "ground_state": {"method": "r²SCAN", "program": "our DFT code", "energy_above_hull_meV_per_atom": 116, "magnetic_order": "none"}, "run_times": {"this_property": ["Our DFT code, r²SCAN single point with Bader charges (8 atoms, 640 k-points): 5 s on 16 vCPUs (AMD EPYC)."]}}